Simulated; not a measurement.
{"formula": "BaSi7N10", "space_group": "Pc", "property": "phonon spectrum", "method": {"name": "harmonic phonons by finite displacements in r²SCAN", "program": "The DFT code for the forces and phonopy 4.13 for the interpolation, with our own scripts for the force constants and sums", "known_error": "In our tests of r²SCAN on insulators without moments, the highest optical frequency at Γ, without any longitudinal shift, was typically 1.3% from the measured one (91 crystals) and the entropy at 298 K 1.2% (62), with nine in ten within about 6 and 4%, but one soft polar mode was 30% too low."}, "notes": ["The force constants are from frozen waves at 8 distinct wavevectors, on a superlattice that is at least 13 Å across.", "The LO–TO splitting is from Born charges and ε∞ found by perturbation theory with r²SCAN.", "The optical frequencies at Γ are without the shift of the longitudinal modes.", "The sums over the modes are given whether or not the crystal survives to each temperature, and leave out anharmonicity and thermal expansion.", "An instability between the calculated wavevectors could be missed, as could a weak one to a uniform strain.", "The Debye temperature is that of a Debye spectrum with the same mean frequency, and can lie far from the usual one, which rests on the sound waves.", "The dispersion's lines are in the reciprocal axes of the conventional cell, and run from Γ up to the wave that doubles the primitive cell. A point with * is interpolated, which is least sure for the lowest branches, and can make a real mode imaginary. At ζ = 0 the longitudinal modes have their shift for that direction. Only the lowest and the highest modes are listed, and … stands for the rest.", "Wavevectors q are in the reciprocal axes of the conventional cell.", "The remaining notes are on the crystal's structure and ground state.", "The gap in r²SCAN is typically 20 to 30% too narrow, by our tests."], "values": {"has_imaginary_modes": false, "highest_frequency_cm-1": 1227, "optical_frequencies_at_gamma_cm-1": [55, 57, 73, 78, 83, 85, 176, 192, 197, 210, 213, 221, 234, 241, 251, 268, 271, 283, 287, 305, 309, 316, 328, 331, 340, 346, 356, 356, 364, 366, 381, 385, 387, 392, 396, 397, 407, 415, 420, 421, 432, 438, 440, 449, 461, 467, 471, 477, 491, 492, 515, 534, 539, 548, 597, 607, 623, 631, 637, 650, 654, 669, 681, 692, 699, 717, 723, 733, 742, 756, 766, 789, 824, 825, 838, 841, 842, 857, 859, 865, 867, 885, 897, 899, 904, 911, 931, 933, 948, 950, 961, 969, 970, 976, 1011, 1015, 1030, 1038, 1066, 1107, 1109, 1137, 1154, 1180, 1202], "highest_longitudinal_frequency_at_gamma_cm-1": 1227, "frequencies_at_zone_boundary_cm-1": {"q = (0, 1/2, 0)": [49, 54, 67, 74, 80, 88, 115, 136, 157, 183, 184, 194, 202, 204, 214, 218, 223, 250, 251, 262, 268, 276, 279, 294, 309, 312, 315, 326, 342, 353, 359, 366, 368, 368, 378, 385, 391, 405, 409, 410, 421, 427, 436, 437, 449, 449, 458, 463, 472, 480, 482, 502, 503, 513, 532, 566, 585, 595, 599, 604, 607, 636, 645, 652, 671, 688, 691, 702, 716, 720, 723, 736, 765, 767, 797, 822, 828, 835, 847, 848, 857, 857, 860, 866, 892, 896, 896, 903, 922, 928, 940, 941, 956, 966, 969, 977, 1002, 1022, 1030, 1046, 1047, 1057, 1107, 1108, 1157, 1164, 1216, 1219], "q = (1/2, 0, 0)": [53, 55, 70, 71, 81, 88, 129, 131, 166, 172, 178, 190, 201, 209, 215, 224, 240, 243, 266, 267, 278, 284, 284, 298, 309, 313, 319, 325, 329, 332, 354, 365, 370, 375, 382, 388, 393, 397, 409, 409, 410, 417, 432, 434, 436, 437, 465, 466, 469, 481, 484, 512, 516, 516, 522, 565, 580, 604, 606, 621, 629, 636, 646, 648, 656, 660, 683, 693, 720, 726, 741, 745, 747, 765, 799, 818, 828, 835, 847, 851, 858, 862, 874, 879, 888, 892, 895, 918, 928, 931, 947, 950, 961, 966, 976, 982, 996, 996, 1012, 1023, 1042, 1068, 1114, 1115, 1154, 1172, 1190, 1215], "q = (1/2, 0, 1/2)": [53, 53, 71, 71, 83, 83, 141, 141, 164, 164, 179, 179, 208, 208, 222, 222, 244, 244, 259, 259, 278, 278, 292, 292, 306, 306, 317, 317, 341, 341, 358, 358, 374, 374, 391, 391, 396, 396, 409, 409, 418, 418, 427, 427, 436, 436, 455, 455, 479, 479, 496, 496, 522, 522, 544, 544, 596, 596, 610, 610, 634, 634, 641, 641, 673, 673, 681, 681, 723, 723, 740, 740, 759, 759, 808, 808, 837, 837, 852, 852, 862, 862, 865, 865, 892, 892, 908, 908, 927, 927, 950, 950, 958, 958, 977, 977, 1000, 1000, 1024, 1024, 1054, 1054, 1113, 1113, 1162, 1162, 1204, 1204], "q = (1/2, 1/2, 1/2)": [53, 53, 75, 75, 83, 83, 138, 138, 174, 174, 192, 192, 207, 207, 225, 225, 241, 241, 258, 258, 262, 262, 276, 276, 291, 291, 316, 316, 327, 327, 347, 347, 375, 375, 391, 391, 400, 400, 424, 424, 432, 432, 445, 445, 450, 450, 467, 467, 489, 489, 501, 501, 517, 517, 535, 535, 561, 561, 605, 605, 630, 630, 654, 654, 662, 662, 688, 688, 713, 713, 737, 737, 774, 774, 810, 810, 834, 834, 846, 846, 855, 855, 873, 873, 882, 882, 911, 911, 928, 928, 935, 935, 963, 963, 978, 978, 998, 998, 1031, 1031, 1058, 1058, 1117, 1117, 1152, 1152, 1215, 1215], "q = (0, 1/2, 1/2)": [54, 54, 70, 70, 84, 84, 164, 164, 172, 172, 194, 194, 202, 202, 212, 212, 228, 228, 249, 249, 280, 280, 288, 288, 305, 305, 322, 322, 331, 331, 348, 348, 373, 373, 380, 380, 394, 394, 420, 420, 423, 423, 435, 435, 442, 442, 466, 466, 468, 468, 485, 485, 515, 515, 576, 576, 594, 594, 616, 616, 626, 626, 639, 639, 652, 652, 690, 690, 721, 721, 729, 729, 771, 771, 814, 814, 833, 833, 845, 845, 854, 854, 872, 872, 890, 890, 907, 907, 926, 926, 944, 944, 961, 961, 976, 976, 994, 994, 1043, 1043, 1052, 1052, 1109, 1109, 1165, 1165, 1208, 1208], "q = (1/2, 1/2, 0)": [55, 55, 72, 78, 82, 83, 100, 158, 164, 189, 193, 202, 203, 215, 220, 221, 228, 251, 251, 258, 262, 270, 273, 280, 293, 302, 315, 318, 320, 334, 352, 359, 361, 362, 374, 388, 392, 407, 416, 421, 424, 427, 449, 456, 462, 463, 465, 477, 479, 488, 500, 511, 517, 528, 530, 544, 560, 574, 575, 596, 606, 635, 643, 653, 677, 681, 682, 698, 711, 722, 734, 743, 755, 778, 809, 812, 827, 834, 843, 844, 848, 858, 871, 884, 886, 895, 906, 908, 918, 929, 931, 949, 961, 968, 974, 982, 994, 996, 1021, 1043, 1048, 1063, 1116, 1118, 1148, 1154, 1215, 1217], "q = (0, 0, 1/2)": [55, 55, 68, 68, 75, 75, 119, 119, 123, 123, 184, 184, 216, 216, 224, 224, 257, 257, 269, 269, 281, 281, 303, 303, 312, 312, 329, 329, 337, 337, 361, 361, 372, 372, 382, 382, 390, 390, 405, 405, 416, 416, 432, 432, 438, 438, 445, 445, 486, 486, 496, 496, 523, 523, 544, 544, 565, 565, 616, 616, 636, 636, 647, 647, 670, 670, 686, 686, 723, 723, 739, 739, 764, 764, 814, 814, 833, 833, 843, 843, 862, 862, 874, 874, 897, 897, 911, 911, 934, 934, 942, 942, 965, 965, 972, 972, 1001, 1001, 1044, 1044, 1057, 1057, 1108, 1108, 1146, 1146, 1193, 1193]}, "dispersion_cm-1": {"(ζ, 0, 0)": {"ζ = 0": [0, 0, 0, 55, 62, 73, 78, 85, 98, 176, 192, 199, 212, 213, 222, 234, 241, "…", 1110, 1154, 1172, 1180, 1217], "ζ = 1/4*": [51, 51, 61, 69, 79, 81, 90, 98, 133, 170, 187, 194, 199, 213, 225, 232, "…", 1112, 1154, 1172, 1185, 1216], "ζ = 1/2": [53, 55, 70, 71, 81, 87, 129, 131, 166, 172, 178, 190, 201, 209, 215, "…", 1115, 1154, 1172, 1190, 1215]}, "(0, ζ, 0)": {"ζ = 0": [0, 0, 0, 56, 57, 73, 78, 83, 100, 177, 192, 197, 210, 213, 221, 234, 241, "…", 1109, 1137, 1171, 1202, 1227], "ζ = 1/4*": [45, 54, 60, 71, 76, 81, 85, 99, 140, 180, 186, 190, 196, 204, 208, "…", 1108, 1147, 1169, 1208, 1224], "ζ = 1/2": [49, 54, 67, 74, 80, 88, 115, 136, 157, 183, 185, 194, 202, 204, 214, "…", 1108, 1157, 1164, 1216, 1219]}, "(0, 0, ζ)": {"ζ = 0": [0, 0, 0, 55, 65, 78, 83, 85, 86, 176, 192, 197, 212, 215, 221, 237, 241, "…", 1109, 1141, 1154, 1180, 1202], "ζ = 1/4*": [43, 45, 58, 60, 70, 77, 89, 90, 115, 159, 166, 197, 209, 217, 232, "…", 1109, 1143, 1151, 1185, 1200], "ζ = 1/2": [55, 55, 68, 68, 75, 75, 119, 119, 123, 123, 184, 184, 216, 216, 224, 224, 257, 257, 269, 269, 281, 281, 303, 303, 312, 312, 329, 329, 337, 337, "…", 1044, 1044, 1057, 1057, 1108, 1108, 1146, 1146, 1193, 1193]}}, "density_of_states": {"bin_width_cm-1": 100, "percent_of_modes": [6, 6, 11, 13, 13, 6, 9, 6, 11, 10, 5, 4, 1]}, "mean_frequency_cm-1": 580, "mean_frequency_by_element_cm-1": {"Ba": 72, "Si": 542, "N": 657}, "debye_temperature_of_the_mean_frequency_K": 1112, "widest_gap_cm-1": 34, "branch_groups": [{"branches": 68, "range_cm-1": [0, 702], "kinetic_energy_percent": {"Si": 46, "N": 45}}, {"branches": 6, "range_cm-1": [709, 780], "kinetic_energy_percent": {"Si": 57, "N": 43}}, {"branches": 28, "range_cm-1": [789, 1073], "kinetic_energy_percent": {"N": 79, "Si": 21}}, {"branches": 2, "range_cm-1": [1107, 1120], "kinetic_energy_percent": {"N": 86, "Si": 14}}, {"branches": 4, "range_cm-1": [1137, 1227], "kinetic_energy_percent": {"N": 80, "Si": 20}}], "zero_point_energy_meV_per_atom": 107.8, "vibrational_free_energy_meV_per_atom": {"50 K": 108, "100 K": 107, "200 K": 102, "298 K": 92, "600 K": 35, "1000 K": -91}, "vibrational_entropy_J_per_K_mol_atoms": {"50 K": 0.8, "100 K": 2.6, "200 K": 7.2, "298 K": 11.9, "600 K": 24.2, "1000 K": 35.5}, "isochoric_heat_capacity_J_per_K_mol_atoms": {"50 K": 1.5, "100 K": 4.1, "200 K": 9.7, "298 K": 14.0, "600 K": 20.7, "1000 K": 23.2}, "isochoric_specific_heat_at_298_K_J_per_g_K": 0.533, "mean_on_site_force_constant_N_per_m": {"Ba": 54, "Si": 591, "N": 438}, "rms_displacement_along_one_axis_at_298_K_Å": {"Ba": 0.11, "Si": 0.053, "N": 0.067}, "rms_displacement_along_one_axis_at_0_K_Å": {"Ba": 0.043, "Si": 0.038, "N": 0.051}, "rms_displacement_by_axis_at_298_K_Å": {"Ba": {"a": 0.104, "b": 0.101, "c": 0.115}, "Si": {"a": 0.054, "b": 0.053, "c": 0.051}, "N": {"a": 0.068, "b": 0.068, "c": 0.066}}}, "structure": {"cell": {"a": 6.873, "b": 6.718, "c": 9.626, "beta": 106.22}, "sites": [["Ba", "2a", 0.0003, 0.0947, 0.0009], ["Si", "2a", 0.1103, 0.3759, 0.3648], ["Si", "2a", 0.2932, 0.3655, 0.6798], ["Si", "2a", 0.4202, 0.0269, 0.3442], ["Si", "2a", 0.476, 0.3713, 0.9851], ["Si", "2a", 0.603, 0.0276, 0.6563], ["Si", "2a", 0.6635, 0.3814, 0.2888], ["Si", "2a", 0.8508, 0.3939, 0.5996], ["N", "2a", 0.0718, 0.3885, 0.5407], ["N", "2a", 0.2154, 0.159, 0.3417], ["N", "2a", 0.2559, 0.4156, 0.8487], ["N", "2a", 0.3913, 0.1324, 0.6963], ["N", "2a", 0.4616, 0.4629, 0.1487], ["N", "2a", 0.5137, 0.1171, 0.0003], ["N", "2a", 0.6379, 0.1307, 0.307], ["N", "2a", 0.6744, 0.4996, 0.9486], ["N", "2a", 0.8009, 0.1678, 0.6546], ["N", "2a", 0.881, 0.4223, 0.2352]], "relaxed_in": "r²SCAN", "starting_structure": "a calculated one from the Materials Project"}, "ground_state": {"method": "r²SCAN", "program": "dft", "energy_above_hull_meV_per_atom": 0, "magnetic_order": "none"}, "notes_on_the_results": {"notes": ["The zone's boundary is listed only where a wave doubles the cell. The softest mode there has 99% of its kinetic energy on Ba. Ba moves furthest."]}, "run_times": {"this_property": ["r²SCAN single point (36 atoms, 32 k-points): 33 s on 4 vCPUs (AMD EPYC).", "r²SCAN single point, 486 runs: from 8 s (36 atoms, 32 k-points) to 52 s (72 atoms, 16 k-points) on 16 vCPUs, summing to 3.1 h.", "r²SCAN DFPT permittivity and Born charges with their ground state (36 atoms, 24 k-points, further k-points of its own for the field's response): 26 s on 16 vCPUs (AMD EPYC).", "phonopy, phonon spectrum and thermal properties from given force constants (36 atoms): 10 s on 4 vCPUs (AMD EPYC).", "phonopy, phonon density of states from given force constants (36 atoms): 4 s on 4 vCPUs (AMD EPYC).", "phonopy, phonon dispersion from given force constants (36 atoms): 2 s on 4 vCPUs (AMD EPYC).", "Together these used 50 vCPU-hours."]}}